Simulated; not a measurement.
{"formula": "CdUTiO6", "space_group": "P-31c", "property": "effective masses", "method": {"name": "r²SCAN without spin–orbit coupling or phonons, as the bare bands' conductivity masses, averaged over each edge's carriers at 300 K", "program": "The DFT code and BoltzTraP2 26.3.1"}, "notes": ["A carrier's mass is the harmonic mean over directions.", "The distance to the next band is the least at one k-point, among the states within 0.1 eV of the edge.", "A density-of-states mass gives the effective density of states at 300 K, and can lie under the conductivity mass where a band isn't parabolic.", "Values are capped at 50 mₑ. A heavier mass is only rough, and the interpolation's noise can make it far too light.", "In reality an actinide's 5f bands are much changed by spin–orbit coupling and by correlation, which are left out, so the figures for any edge that is made of them are only a rough guide.", "The remaining notes are on the crystal's structure and ground state.", "Where empty 5f levels set the gap, that in r²SCAN can be far narrower than a hybrid functional's, and we haven't tested it against measurement.", "With spin–orbit coupling a gap in r²SCAN is usually too narrow, so it needn't be nearer the real one than the gap without."], "caution": "Some of these results are doubtful; see the notes after them.", "structure": {"cell": {"a": 5.412, "c": 9.313}, "sites": [["Cd", "2b", 0, 0, 0], ["U", "2c", "1/3", "2/3", 0.25], ["Ti", "2d", "2/3", "1/3", 0.25], ["O", "12i", 0.0155, 0.3691, 0.6385]], "relaxed_in": "r²SCAN", "starting_structure": "a calculated one from the Alexandria database"}, "values": {"electron_mass_mₑ": 29, "electron_masses_by_direction_mₑ": {"in the ab plane": 24, "along c": "over 50"}, "electron_density_of_states_mass_mₑ": 18, "effective_density_of_conduction_states_at_300_K_per_cm3": 1.9e+21, "conduction_bottom_at": "Γ", "distance_to_the_next_conduction_band_eV": 0.0, "hole_mass_mₑ": 1.7, "hole_masses_by_direction_mₑ": {"in the ab plane": 1.2, "along c": 6.3}, "hole_density_of_states_mass_mₑ": 5.2, "effective_density_of_valence_states_at_300_K_per_cm3": 3e+20, "valence_top_at": "M", "distance_to_the_next_valence_band_eV": 0.0}, "ground_state": {"method": "r²SCAN", "program": "dft", "energy_above_hull_meV_per_atom": 43, "magnetic_order": "none"}, "notes_on_the_results": {"notes": ["Electrons, whose edge lies at Γ: 23.6 mₑ in the ab plane and 51 along c, with a harmonic mean of 28.8. Their density-of-states mass, with all bands and valleys, is 17.8 mₑ. At the edge's own wavevector, the next band lies 0.04 eV higher. Among the states within 0.1 eV of the edge, that vertical distance falls to zero."], "on_the_method": {"known_error": "We have no test on bands as narrow as its electrons', whose masses depend strongly on the functional, and whose real carriers often hop as small polarons."}}, "run_times": {"this_property": ["r²SCAN single point with band energies (18 atoms, 48 k-points, bands at 40 k-points): 14 s on 4 vCPUs (Intel Xeon).", "r²SCAN single point with band energies, 4 runs (18 atoms, 48 k-points): from 9 s (bands at 235 k-points) to 24 s (bands at 320 k-points) on 16 vCPUs, summing to 68 s.", "BoltzTraP2, band interpolation and Boltzmann transport (18 atoms, 7 bands, 443 irreducible k-points): 6 s on 4 vCPUs (AMD EPYC).", "Together these used 19 vCPU-minutes."]}}